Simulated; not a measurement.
{"formula": "P4S3", "space_group": "Pnma", "property": "a calculation that gave no result", "of": "the cohesive energy", "method": {"name": "diffusion Monte Carlo on cohesion, starting from the crystal as relaxed in r²SCAN+rVV10", "program": "Quantum ESPRESSO 7.5; QMCPACK 4.4.0", "in_general": "Fixed-node diffusion Monte Carlo on LDA's orbitals with ccECP pseudopotentials, extrapolated from two supercells and two time steps, without vibrations or spin–orbit coupling. In our tests this set-up missed twelve simple crystals' measurements without zero-point energy (Goldzak et al., 2022) by 0.05 eV per atom on average and 0.12 at most. r²SCAN's average was 0.06. This set-up missed some compounds of Ti or later groups' metals by up to 0.8. Quantum ESPRESSO gives the crystal's orbitals and size corrections, and QMCPACK its energy. The free atoms are QMCPACK's on PySCF's orbitals, or PySCF's alone for H, Li, Be, Na and Mg. Our own scripts extrapolate the energies."}, "notes": ["Its times may leave out other runs that it had begun."], "structure": {"cell": {"a": 10.435, "b": 9.567, "c": 13.736}, "sites": [["P", "4c", 0.0192, 0.25, 0.0055], ["P", "4c", 0.078, 0.25, 0.2414], ["P", "4c", 0.2124, 0.25, 0.6807], ["P", "4c", 0.4655, 0.25, 0.9695], ["P", "8d", 0.0477, 0.1331, 0.7471], ["P", "8d", 0.2327, 0.1326, 0.1623], ["S", "4c", 0.1677, 0.25, 0.5314], ["S", "4c", 0.4257, 0.25, 0.358], ["S", "8d", 0.067, 0.5813, 0.3728], ["S", "8d", 0.1479, 0.0823, 0.0287]], "relaxed_in": "r²SCAN+rVV10", "starting_structure": "a calculated one from the Materials Project"}, "notes_on_the_results": {"notes": ["The calculation failed on P₄S₃ in Pnma. In one of its supercells the walk, or the fit of its trial wavefunction, was unstable."]}, "run_times": {"this_calculation": ["Quantum ESPRESSO, LDA ground states without and with the KZK finite-size correction (56 atoms, 2×2×2 k-mesh, 110 Ry cutoff): 7.8 min on 32 vCPUs (Intel Xeon)."]}}